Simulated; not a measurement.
{"material": "amorphous Co₄₄Fe₃₈Ta₁₁Zr₇", "nominal_atomic_percent": {"Co": 44.0, "Fe": 38.0, "Ta": 11.0, "Zr": 7.0}, "how_its_cells_were_made": "The learned potential PET-OMat-S 1.0 cooled 4 melts of about 100 atoms (starting temperature 1900 to 2000 K) at 15 to 130 K/ps, with its pressure corrected to DFT's, to 45% of their starting temperature, and then to 300 K in a few ps. VASP, in r²SCAN at one k-point, with collinear spin from a ferromagnetic start, then relaxed each glass's atoms and volume at 0 K. So fast a quench leaves more disorder than a real glass has, and the composition may really crystallise or unmix.", "cell": "Number 2 of 4. One cell's values scatter about the glass's.", "atoms_in_the_cell": {"Co": 45, "Fe": 39, "Ta": 11, "Zr": 7}, "structure": {"method": "A learned potential's quench, relaxed in r²SCAN by VASP.", "cubic_cell_side_angstrom": 10.939, "positions_angstrom": {"Co": [[6.38, 3.55, 0.71], [2.42, 3.67, 10.18], [4.86, 4.03, 9.86], [10.51, 1.45, 6.9], [6.26, 5.82, 1.95], [0.7, 4.52, 4.25], [4.18, 2.13, 8.69], [8.05, 9.76, 4.26], [7.17, 4.4, 9.05], [1.94, 8.35, 3.37], [3.84, 9.33, 10.79], [1.33, 10.86, 6.5], [5.73, 3.58, 7.43], [8.58, 9.51, 1.92], [3.14, 0.75, 4.99], [1.4, 8.25, 7.64], [6.44, 8.31, 3.11], [1.54, 3.66, 1.63], [3.96, 5.3, 1.07], [6.36, 2.1, 9.54], [3.1, 1.22, 10.6], [6.05, 8.31, 9.68], [10.77, 4.16, 10.78], [1.48, 5.79, 0.35], [6.61, 10.83, 2.73], [1.79, 9.99, 0.87], [9.43, 8.32, 5.69], [7.94, 4.45, 6.55], [1.3, 7.95, 10.04], [8.96, 0.73, 3.04], [9.45, 5.6, 4.85], [4.26, 6.7, 3.19], [10.33, 9.29, 3.55], [0.27, 2.09, 2.96], [7.03, 8.28, 5.78], [2.79, 3.32, 3.81], [7.99, 4.58, 2.64], [3.82, 8.72, 8.42], [3.06, 6.64, 7.21], [8.04, 8.68, 8.0], [10.23, 6.49, 10.54], [9.44, 4.9, 8.67], [4.36, 5.08, 5.49], [10.31, 7.48, 8.36], [0.7, 8.77, 5.49]], "Fe": [[3.98, 2.75, 5.98], [6.42, 9.64, 0.65], [7.43, 10.85, 8.91], [6.09, 5.92, 10.49], [3.96, 2.98, 1.21], [5.15, 7.63, 1.02], [10.74, 10.86, 1.81], [9.48, 2.83, 1.55], [7.11, 2.45, 2.7], [7.38, 1.07, 4.84], [10.81, 2.88, 8.84], [8.76, 2.83, 10.04], [10.53, 4.04, 6.66], [1.38, 10.56, 3.98], [8.36, 4.89, 0.2], [5.91, 1.12, 6.94], [1.14, 2.16, 5.13], [2.04, 5.85, 2.65], [2.45, 6.61, 4.94], [2.74, 7.69, 1.19], [10.32, 9.81, 7.44], [5.12, 0.88, 0.92], [5.03, 10.87, 9.45], [3.56, 4.48, 8.0], [5.76, 9.46, 7.42], [8.07, 10.56, 6.58], [9.76, 0.74, 9.04], [4.89, 4.28, 3.19], [6.39, 3.22, 5.18], [2.06, 4.47, 6.1], [0.34, 6.38, 6.37], [8.72, 7.46, 3.47], [4.88, 7.61, 5.23], [5.63, 10.22, 5.07], [8.61, 6.53, 6.94], [3.73, 0.29, 7.3], [8.1, 6.82, 9.39], [0.16, 6.97, 4.02], [10.12, 0.15, 5.05]], "Ta": [[1.1, 5.35, 8.69], [8.21, 2.29, 7.52], [0.13, 8.0, 1.52], [4.92, 1.6, 3.63], [8.01, 7.32, 0.97], [10.29, 5.26, 2.14], [2.45, 1.14, 2.2], [3.58, 6.61, 9.84], [0.45, 1.65, 0.05], [3.16, 9.18, 5.9], [1.9, 2.38, 7.65]], "Zr": [[8.0, 0.84, 0.52], [9.62, 9.32, 10.25], [6.77, 5.89, 4.6], [1.73, 10.46, 9.13], [9.24, 3.01, 4.5], [4.14, 9.63, 2.76], [5.8, 6.45, 7.66]]}}, "density": {"method": "The volume that VASP's r²SCAN gave after the learned potential's quench.", "known_error": "Against 31 measured amorphous metals it was 3% high on average, and its root-mean-square error in a change was 9%.", "g_per_cm3": 9.46}}